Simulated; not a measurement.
{"formula": "Hf6MnFe5", "space_group": "Immm", "property": "Bader charges", "method": {"name": "r²SCAN, with Bader's analysis of the density", "program": "our DFT code", "known_error": "In our tests on over 100 crystals, our DFT code's and VASP's mean charges of an element differed by 0.01 e in the median, and by about 0.3 e at most, in perchlorates, where our DFT code's match a calculation with all the electrons."}, "notes": ["A Bader charge is not an oxidation state: in a salt it's usually smaller, and in an alloy it also counts how the atoms share the space.", "Our own script averages the atoms' charges, and gives any maximum of the density on a bond between two like atoms of a non-metal or metalloid to those atoms.", "Electrons between the atoms, as in an electride, count as an atom's unless the density has a maximum there.", "The values leave out spin–orbit coupling.", "The remaining notes are on the crystal's structure and ground state.", "r²SCAN puts the magnetic metals Cr, Fe and Co too low in energy beside many of their compounds, so one that has been made can seem unstable, most of all where that element is among its competing phases."], "structure": {"cell": {"a": 4.419, "b": 6.249, "c": 13.257}, "sites": [["Hf", "4g", 0, 0.2487, 0], ["Hf", "8l", 0, 0.2506, 0.3339], ["Mn", "2b", 0, 0.5, 0.5], ["Fe", "2c", 0.5, 0.5, 0], ["Fe", "4i", 0, 0, 0.1675], ["Fe", "4j", 0.5, 0, 0.333]], "relaxed_in": "r²SCAN", "starting_structure": "a calculated one from the Alexandria database"}, "values": {"mean_charges_e": {"Hf": 1.31, "Mn": -1.09, "Fe": -1.35}, "mean_basin_volumes_Å3": {"Hf": 13.6, "Mn": 16.2, "Fe": 17.1}}, "ground_state": {"method": "r²SCAN", "program": "our DFT code", "energy_above_hull_meV_per_atom": 74, "magnetic_order": "none"}, "run_times": {"this_property": ["Our DFT code, r²SCAN single point with Bader charges (12 atoms, 480 k-points): 3.4 min on 4 vCPUs (Intel Xeon)."]}}